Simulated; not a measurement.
{"formula": "Tl3LaPu2S6", "space_group": "C2/m", "property": "electric field gradients and quadrupole couplings", "method": {"name": "r²SCAN+rVV10", "program": "dft", "known_error": "In our tests on 74 crystals, none a known magnet or with a U, 83 quadrupole couplings lay typically 10% from the measured ones, but small ones can be far off, and in four salts with nearly degenerate d orbitals Fe's Mössbauer splittings were mostly 1.6 to 3 times too large."}, "notes": ["The gradients are for atoms at rest. Vzz is the tensor's principal value of largest size. A coupling is the size of eQVzz/h, for the isotope's tabulated quadrupole moment Q (Stone, IAEA, INDC(NDS)-0833, 2021). A site's number counts its element's sites in the structure's order.", "Spin–orbit coupling is left out, which can move the gradients at and beside Tl and Pu. In our tests it moved some heavy elements' by next to nothing, and Bi's in Bi₂Se₃ by over half.", "We haven't compared a gradient at Tl1 and Tl2 with measurement, so the known error doesn't cover it.", "The remaining notes are on the crystal's structure and ground state.", "A partly filled 5f shell has several states in r²SCAN, and a calculation can end in one that is up to 0.1 eV per atom above the lowest, with another gap and another ranking of the magnetic orders.", "r²SCAN puts the filled 5f levels of plutonium too high and the empty ones too low, so the real gap may be much wider than r²SCAN's. The ground state leaves out spin–orbit coupling, which may narrow or close its gap.", "r²SCAN+rVV10 can choose the wrong magnetic order, or give one to a crystal that really has none."], "caution": "The crystal's structure or ground state is in some doubt; see the notes after the results.", "structure": {"cell": {"a": 7.212, "b": 12.459, "c": 7.739, "beta": 108.01}, "sites": [["Tl", "2a", 0, 0, 0], ["Tl", "4g", 0, 0.3343, 0], ["La", "2d", 0, 0.5, 0.5], ["Pu", "4h", 0, 0.1667, 0.5], ["S", "4i", 0.2255, 0, 0.702], ["S", "8j", 0.2394, 0.3289, 0.705]], "relaxed_in": "r²SCAN+rVV10", "starting_structure": "a calculated one from the Alexandria database"}, "values": {"sites": {"Tl1": {"Vzz_1e21_V_per_m2": -6.25, "asymmetry": 0.36}, "Tl2": {"Vzz_1e21_V_per_m2": -5.78, "asymmetry": 0.32}, "La": {"Vzz_1e21_V_per_m2": 6.86, "asymmetry": 0.17, "Vzz_axis": "at 60° to its shortest bond (to S)", "isotope": "139La", "quadrupole_coupling_size_MHz": 34.2, "highest_NQR_line_MHz": 7.3}, "Pu": {"Vzz_1e21_V_per_m2": null}, "S1": {"Vzz_1e21_V_per_m2": 1.49, "asymmetry": 0.04, "isotope": "33S", "quadrupole_coupling_size_MHz": 2.51, "highest_NQR_line_MHz": 1.25}, "S2": {"Vzz_1e21_V_per_m2": 1.67, "asymmetry": 0.13, "isotope": "33S", "quadrupole_coupling_size_MHz": 2.81, "highest_NQR_line_MHz": 1.41}}}, "ground_state": {"method": "r²SCAN+rVV10", "program": "dft", "energy_above_hull_meV_per_atom": 4, "magnetic_order": "antiferromagnetic"}, "notes_on_the_results": {"notes": ["In 10²¹ V/m², Vzz comes out as +13.7 (asymmetry 0.44) at Pu. That isn't given as a value, since the f shell may be partly filled, and this calculation can't be relied on for which of its orbitals are filled.", "The gradients are those of the magnetic state, whose order, uneven filling of the orbitals or slight distortion can give a site a gradient or an asymmetry that the structure's symmetry forbids. Where it makes a site's atoms differ, the largest is given. Vzz runs from +1.40 to +1.49 at S1. An NQR line leaves out the hyperfine field of that order, which would split it.", "The remaining notes are on the crystal's structure and ground state.", "The ground state's moments on plutonium are the spins alone, without the orbital moments that spin–orbit coupling brings. The real moments on plutonium, and their order, may be quite different, or they may vanish."]}, "run_times": {"this_property": ["r²SCAN+rVV10 single point with electric field gradients (48 atoms, 48 k-points, spin-polarised): 7.3 min on 16 vCPUs (Intel Xeon)."]}}